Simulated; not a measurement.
{"film": "amorphous InGaZnO₄ of low density (5.53 g/cm³)", "defect": "one H in an oxygen vacancy", "method": "Plane-wave PAW DFT in VASP 6.6.1, with the potentials In_d, Ga_d_GW, Zn, O and H, at 450 eV, in a periodic amorphous cell of about 72 metal atoms, made self-consistent at the one k-point (¼, ¼, ¼). Each run begins with a rough one in PBEsol, which in a charged cell gives a BRMIX warning, as it starts from neutral atoms. Every run is a single point at a structure that r²SCAN relaxed in our DFT code, in a cell that a learned potential had quenched. A defect's structure is a minimum from a search about one site. It needn't be the lowest there, nor its charge the stable one. The cell has one defect for about 100 O, and a uniform background cancels any charge. Its O are matched to the perfect film's by the least movement, which also names any vacant site, and a distance from the defect is from the nearest of that site and its H. r²SCAN and LAK are meta-GGAs, and HSE06 is a screened hybrid. A quadrupole coupling, as NMR sees it, is C_Q = eQV_zz/h, where V_zz is the largest principal value in size of the electric field gradient at the nucleus, with the atoms at rest and no spin. η is that tensor's asymmetry, from 0 to 1, and near 1 the sign of C_Q means little. Q is 2.85783 for ²H, −25.58 for ¹⁷O, 772 for ¹¹⁵In, 107 for ⁷¹Ga and 122 for ⁶⁷Zn, in mb (Pyykkö, Mol. Phys. 116, 1328, 2018), the last good to 8%. The cores are frozen, so their polarisation is left out. The atoms described are any H, any hydroxyl's O, the nearest metal to any H on metal and, where electrons are trapped, the nearby metal or pair of metals whose spheres gain most s electrons in r²SCAN. Beside an H, those must also match the metals that hold the electrons in our DFT code. If that leaves no O or no metal, the most changed one is added, which is that within 4 Å whose 1s level the defect moves most, up or down. In, Ga and Zn count as bonded to O within 2.65, 2.35 and 2.5 Å, and to H within 2.45, 2.2 and 2.25, and H to O within 1.3.", "film's_making": "The film is modelled by 8 cubic, periodic and stoichiometric cells of 168 atoms, with no surface and no hydrogen of their own. A learned potential cooled each from a melt, at 10 K/ps from 1,900 to 700 K, in a swollen box that it then released, which left it less dense, with wider voids. r²SCAN relaxed the cells to zero pressure, though a cube keeps a shear stress of about 1 GPa, and aged them: it put a vacancy (neutral, and +2) or a proton at each O, or a hydride beside each metal atom, relaxed, undid that and relaxed again, and kept any form that was over 0.04 eV lower with no O–O or metal–metal bond. A wider search can still find lower ones. A sputtered or ALD film isn't made so, and its structure may differ.", "known_errors": "Against PySCF's r²SCAN with all electrons in 11 small molecules, the gradients at In, Ga and Zn were on average 10 to 12% too small with the usual potentials, and 2 to 4% with semicore ones, which free the next s and p shells. With either they were about 4% too small at O, and 3% too large at H. In four cells of amorphous InGaZnO₄, semicore potentials raised In's by 10%, Ga's by 9% and Zn's by 4%. No value here is corrected for that. In five defects' cells with the usual potentials, a cutoff of 600 eV or four k-points moved an element's in r²SCAN by under 1% on average. No larger cell was tried, and no second code has repeated a film.", "lab_check": "Against seven measured couplings of Zn, Ga and O in crystalline oxides and hydroxides, r²SCAN's median miss was 20%, which misses our bar of 15%, LAK's 20% and HSE06's 18%. r²SCAN's were 20 to 26% too small at three Ga, 43% at the one Zn, and up to 17% too large at three O. With semicore potentials, which we tried afterwards, its median miss was 18%. We found none at In or H, or in a film.", "series": "Quadrupole couplings: single H atoms in oxygen vacancies in amorphous InGaZnO₄ of low density (5.53 g/cm³)", "cell": {"name": "cell 7, site 147", "atoms_with_no_defect": "In24 Ga24 Zn24 O96", "side_Å": 13.14, "film's_density_g/cm³": 5.53}, "charge": "+1", "hydrogen_is": "H on metal", "metals_about_the_vacant_site_in_the_perfect_film": "GaZn2", "atoms_within_4_Å_of_the_defect_or_described_below,_by_their_numbers_in_this_cell,_xyz_in_Å": "the vacant site: 0.40 0.11 0.19; H 167: 0.00 0.00 0.00; Zn 68: -0.58 -1.33 -0.79; Ga 24: -0.79 0.80 1.23; O 121: 0.37 1.98 1.95; O 94: 2.31 1.89 -0.31; O 125: -2.22 1.71 0.38; O 72: -2.58 -1.41 -0.39; O 100: -1.63 -0.17 2.49; O 114: 0.73 -1.68 2.57; O 112: 0.14 -3.04 0.12; Ga 39: 1.24 2.99 0.67; Zn 64: 3.48 0.68 0.50; O 123: -0.47 -2.16 -2.52; O 79: -0.12 3.45 -0.43; O 159: 3.57 -1.11 -0.37; O 89: 1.10 0.19 -3.38; Ga 44: 1.16 -3.25 1.63; Ga 27: 2.12 -0.84 3.38; O 118: 3.52 -0.31 2.25; In 1: -3.87 0.42 0.04; Ga 34: -1.82 3.55 0.29", "nuclei": [{"nucleus": "²H of atom 167", "is": "an H on metal", "neighbours_(and_how_many_O_each_metal_has)": "Zn at 1.66 Å (3 O), Ga at 1.67 Å (3 O); nearest O at 2.80 and 2.83 Å", "C_Q_MHz": {"r²SCAN": 0.077, "LAK": 0.079, "HSE06": 0.079}, "η": {"r²SCAN": 0.33, "LAK": 0.33, "HSE06": 0.33}}, {"nucleus": "¹⁷O of atom 114", "is": "the most changed O within 4 Å", "neighbours_(and_how_many_O_each_metal_has)": "Ga at 1.82 Å (4 O), Ga at 1.89 Å (4 O), In at 2.18 Å (6 O)", "from_the_defect_Å": 2.99, "in_the_perfect_film": "Ga at 1.81 Å (4 O), Ga at 1.89 Å (4 O), In at 2.15 Å (6 O)", "moved_from_there_Å": 0.23, "in_the_perfect_film_in_r²SCAN": {"C_Q_MHz": 5.48, "η": 0.28}, "C_Q_MHz": {"r²SCAN": 4.79, "LAK": 4.48, "HSE06": 4.95}, "η": {"r²SCAN": 0.45, "LAK": 0.47, "HSE06": 0.43}}, {"nucleus": "⁶⁷Zn of atom 68", "is": "the nearest metal to an H on metal", "neighbours": "O at 1.92, 2.03 and 2.06 Å; H at 1.66 Å; nearest metal Ga at 2.94 Å", "from_the_defect_Å": 1.66, "in_the_perfect_film": "O at 1.87, 1.92, 2.09 and 2.15 Å; nearest metal In at 3.03 Å", "moved_from_there_Å": 0.2, "in_the_perfect_film_in_r²SCAN": {"C_Q_MHz": -31.5, "η": 0.34}, "C_Q_MHz": {"r²SCAN": -19.3, "LAK": -19.6, "HSE06": -20.2}, "η": {"r²SCAN": 0.5, "LAK": 0.5, "HSE06": 0.46}}], "other_atoms_within_4_Å": {"columns": "the atom (and its neighbours), its distance from the defect in Å, C_Q in MHz in the perfect film in r²SCAN, the same here in r²SCAN, LAK and HSE06, and η here in r²SCAN", "rows": ["Ga 24 (3 O and 1 H, was 4 O) 1.67 16.9 14.5 14.5 15.1 0.90", "O 121 (Ga2Zn) 2.57 4.07 -4.33 -4.03 4.53 0.97", "O 94 (GaZn2, was InGaZn2) 2.66 2.87 5.05 4.75 5.20 0.31", "O 125 (InGa2) 2.83 5.99 6.04 5.63 6.27 0.22", "O 72 (In2Zn2) 2.97 -2.17 -2.39 -2.22 -2.59 0.59", "O 100 (InGa2) 2.98 4.80 5.04 4.66 5.28 0.76", "O 112 (In2GaZn) 3.04 -4.02 -3.80 -3.56 -3.98 0.97", "Ga 39 (4 O) 3.05 15.0 11.9 12.1 12.4 0.70", "Zn 64 (4 O) 3.15 19.1 33.6 34.3 34.1 0.67", "O 123 (In3Zn) 3.35 -2.65 -2.54 -2.44 -2.61 0.66", "O 79 (InGa2) 3.44 5.37 5.51 5.11 5.72 0.14", "O 159 (GaZn2) 3.45 5.07 -5.52 -5.10 -5.74 0.83", "O 89 (InGaZn) 3.56 3.98 3.87 3.56 4.06 0.10", "Ga 44 (4 O) 3.73 -18.3 -17.1 -17.1 -17.8 0.33", "Ga 27 (4 O) 3.74 12.2 -12.5 -12.5 -13.1 0.97", "O 118 (InGaZn2) 3.76 1.13 2.27 1.99 2.45 0.60", "In 1 (5 O) 3.89 132 163 160 173 0.53", "Ga 34 (4 O) 4.00 33.8 31.8 31.7 32.7 0.60"]}, "run_times": ["r²SCAN ground state, with core levels and field gradients, in VASP, 2 runs (168 atoms): 655 to 681 s each on 16 vCPUs (AMD EPYC, Intel Xeon).", "LAK ground state, with core levels and field gradients, in VASP (168 atoms): 1,168 s on 16 vCPUs (AMD EPYC).", "HSE06 ground state, with core levels and field gradients, in VASP (168 atoms): 4,454 s on 16 vCPUs (AMD EPYC)."]}